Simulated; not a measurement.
{"title": "The residual resistivity of Al2Ca (C15) with Ca on sites of Al, 5.9 for each 100 of all its sites, which is 9% of its Al sites", "composition, at.%": {"Ca": 39.2, "Al": 60.8}, "the perfect crystal": "Al2Ca (C15), Fd-3m (227)", "series": ["The residual resistivity of Al2Ca (C15) with Ca on sites of Al", "The residual resistivity of Al2Ca (C15) with defects, about 6 for each 100 of all the crystal's sites", "The residual resistivity of aluminides with the other element on sites of Al, about 6 for each 100 of all the crystal's sites"], "method": "The Kubo–Greenwood formula, summed by our own script on the levels and velocities of plane-wave PAW DFT in VASP 6.6.1, in r²SCAN, PBEsol and LDA, all on structures that PBEsol relaxed at 400 eV on 2×2×2 k-points. Each method has one self-consistent run on each cell, on 8 other inequivalent k-points, at 400 eV, with a Gaussian smearing of 0.1 eV and the PBE PAW datasets Al and Ca_sv. The runs have no spin, and no moments were tried. A periodic cell conducts perfectly by itself, so each one's conductivity, as a mean over directions, was summed with an added scattering rate η of 0.1 to 0.5 eV (a Lorentzian's half width), and fitted to 1/(ρ + aη) + cη. The result is the cells' mean ρ, and the extrapolation is our own. The atoms are at rest, so it leaves out phonons, as well as grain boundaries, surfaces, spin–orbit coupling and localisation beyond the cell.", "structures found by": "Three supercells of different shapes each had 68 Ca and 136 Al sites. In each, 12 random Al atoms were replaced by Ca. Each cell was shaken and relaxed on the learned potential PET-MAD, and PBEsol then relaxed its atoms and its cell. The disorder is frozen in, and wasn't annealed. We didn't calculate whether the crystal would hold so much, or would hold it in this form, so a real film may instead have other defects, clusters or a second phase.", "our tests": "We compared about 680 of our results with about 3 defects for each 100 sites, in PBEsol, with the dilute limit by another method and program, which they needn't match exactly. In hosts with ample carriers, about 530 defects with no spin gave a median of 0.99 times that limit, with four fifths between 0.78 and 1.22 times, and all between 0.3 and 2.5. Another 70 weak scatterers, whose limit is under 5 µΩ·cm, gave 0.8 to 2.3 times, and 34 that were run with spin 0.2 to 1.9. In semimetals and other hosts with few carriers, 46 gave 0.1 to 3.3 times. That leaves out the cases that we call unresolved and ten whose guests lay in another place, and no larger amount was compared. The functionals share these errors, so their spread is no bound on them.", "lab check": "This method narrowly passed its lab check on crystals. r²SCAN (or PBEsol, for three with moments) was off by a factor of 1.32 on average, where our limit for passing is 1.35, against the measured residual resistivities of 21 crystals with 2 to 26% of vacancies or solutes. It gave 0.6 to 1.3 times the measured value, but 3.5 times for one nitride whose perfect crystal is unstable. It put in the right order all ten pairs that differ only in amount, and whose measured values differ by over 20%. None had interstitials or exchanged atoms, and none was of NiAl, TiN, Ru, Mo, Rh or Ir.", "results": {"r²SCAN": {"the residual resistivity, in µΩ·cm": 76.1, "the same from each cell alone, µΩ·cm": [81.0, 65.9, 81.4], "the same from η of 0.2 to 0.6 eV, µΩ·cm": 78.1, "the same for the perfect crystal, which should give zero, µΩ·cm": 1.8, "states at the Fermi level, per eV and atom": 0.45, "the perfect crystal's states there": 0.38}, "PBEsol": {"the residual resistivity, in µΩ·cm": 70.1, "the same from each cell alone, µΩ·cm": [74.9, 61.3, 74.1], "the same from η of 0.2 to 0.6 eV, µΩ·cm": 72.2, "the same for the perfect crystal, which should give zero, µΩ·cm": 2.1, "states at the Fermi level, per eV and atom": 0.5, "the perfect crystal's states there": 0.42}, "LDA": {"the residual resistivity, in µΩ·cm": 70.3, "the same from each cell alone, µΩ·cm": [75.1, 61.7, 74.2], "the same from η of 0.2 to 0.6 eV, µΩ·cm": 72.5, "the same for the perfect crystal, which should give zero, µΩ·cm": 2.2, "states at the Fermi level, per eV and atom": 0.51, "the perfect crystal's states there": 0.43}}, "the methods' range, as % of their mean": 8, "the resistivity over the number of defects for each 100 of all the sites, µΩ·cm": {"r²SCAN": 13, "PBEsol": 12, "LDA": 12}, "each element's rough share of the states at the Fermi level within the atoms' spheres, in r²SCAN, %": {"Ca": 54, "Al": 46}, "the relaxed cells, in PBEsol": {"density, g/cm³": 2.39, "the perfect crystal's density, g/cm³": 2.49, "swelling over the perfect crystal with as many sites, % by volume (unsure by 0.5 points or more)": 6.8, "the largest principal strain of any cell against the perfect crystal, at equal volumes, % (unsure by up to 2 points)": 0.2, "rms move of the atoms from their sites, Å": 0.12, "shortest and typical distance from an atom of the first element to the nearest of the second, Å": {"Ca–Ca": [3.01, 3.4], "Ca–Al": [2.89, 3.25], "Al–Al": [2.61, 2.75]}}, "the first cell": {"vectors, Å": [[4.075, -12.199, 8.129], [-12.166, -8.102, -4.048], [8.132, -8.117, -16.225]], "atoms, Å": [["Al", 1.08, -15.21, -15.08], ["Al", 1.09, -13.28, -13.14], ["Al", 3.11, -15.23, -13.13], ["Al", 3.13, -13.23, -15.17], ["Al", 5.12, -11.2, -15.2], ["Al", 5.14, -9.22, -13.16], ["Al", 7.08, -11.17, -13.16], ["Al", 7.09, -9.15, -15.21], ["Al", 1.01, -19.26, -11.17], ["Al", 1.02, -17.24, -9.16], ["Al", 3.06, -19.21, -9.19], ["Al", 3.09, -17.26, -11.14], ["Al", 5.1, -15.21, -11.14], ["Al", 5.09, -13.21, -9.14], ["Al", 7.1, -15.22, -9.13], ["Al", 7.1, -13.19, -11.15], ["Al", -3.06, -19.3, -15.17], ["Al", -3.02, -17.25, -13.17], ["Al", -1.02, -19.28, -13.18], ["Al", -1.09, -17.25, -15.1], ["Al", 0.94, -23.38, -6.83], ["Al", 0.97, -21.4, -4.97], ["Al", -0.93, -11.32, -13.05], ["Al", 5.08, -19.17, -7.3], ["Al", 5.12, -17.06, -5.18], ["Al", 7.06, -17.18, -7.17], ["Al", 9.13, -15.19, -7.17], ["Al", -2.95, -21.23, -9.24], ["Al", -1.11, -23.24, -9.19], ["Al", -1.02, -21.24, -11.19], ["Al", -3.01, -15.25, -11.12], ["Al", -3.0, -13.23, -9.11], ["Al", -0.97, -15.24, -9.12], ["Al", -0.97, -13.25, -11.11], ["Al", 1.07, -11.26, -11.06], ["Al", 1.04, -9.31, -9.13], ["Al", 3.11, -11.23, -9.13], ["Al", 3.08, -9.27, -11.06], ["Al", 5.15, -7.16, -11.09], ["Al", -6.99, -13.2, -13.15], ["Al", -5.05, -15.28, -13.16], ["Al", -5.11, -13.14, -15.06], ["Al", -2.87, -19.17, -7.2], ["Al", -2.91, -17.22, -5.16], ["Al", -0.95, -19.29, -5.07], ["Al", -0.97, -17.25, -7.11], ["Al", 1.02, -15.21, -7.13], ["Al", 1.0, -13.18, -5.1], ["Al", 3.05, -15.18, -5.15], ["Al", 3.07, -13.22, -7.09], ["Al", 5.05, -11.18, -7.12], ["Al", 5.05, -9.15, -5.12], ["Al", -5.03, -19.15, -9.22], ["Al", -5.03, -17.25, -11.14], ["Al", 1.0, -19.42, -2.99], ["Al", 0.96, -17.24, -0.92], ["Al", -1.16, -7.29, -9.11], ["Al", 5.11, -15.18, -3.02], ["Al", 4.96, -13.28, -1.04], ["Al", 7.24, -15.29, -0.96], ["Al", -3.0, -11.2, -7.08], ["Al", -3.03, -9.17, -5.01], ["Al", -1.01, -11.18, -5.04], ["Al", -1.08, -9.25, -7.1], ["Al", 0.98, -5.04, -5.0], ["Al", 3.14, -7.1, -5.04], ["Al", 3.17, -5.03, -7.1], ["Al", -7.01, -11.24, -11.11], ["Al", -2.86, -21.39, -1.01], ["Al", -5.01, -11.24, -9.1], ["Al", -0.93, -21.35, -2.99], ["Al", -2.9, -15.08, -3.06], ["Al", -3.02, -13.15, -0.97], ["Al", -1.01, -15.15, -1.01], ["Al", -0.99, -13.17, -3.05], ["Al", 1.01, -11.13, -3.06], ["Al", 0.98, -9.08, -1.02], ["Al", 2.96, -11.08, -1.12], ["Al", 3.03, -9.1, -3.08], ["Al", -7.14, -15.19, -7.15], ["Al", -7.1, -13.15, -5.06], ["Al", -5.06, -15.1, -5.22], ["Al", -5.04, -13.19, -7.11], ["Al", -2.84, -19.36, 0.87], ["Al", -4.93, -7.17, -5.03], ["Al", -0.94, -17.3, 0.91], ["Al", 1.02, -15.25, 0.94], ["Al", 3.1, -15.29, 3.12], ["Al", 3.01, -13.34, 0.86], ["Al", -7.21, -17.06, -0.9], ["Al", -4.89, -19.25, -0.97], ["Al", -7.06, -11.22, -3.11], ["Al", -4.93, -11.24, -1.02], ["Al", -4.96, -9.2, -3.06], ["Al", -2.99, -7.11, -2.98], ["Al", -3.01, -5.09, -0.98], ["Al", -1.01, -7.1, -1.0], ["Al", -1.0, -5.09, -2.98], ["Al", 0.94, -3.18, -2.97], ["Al", -11.25, -9.09, -4.93], ["Al", -9.2, -11.25, -4.97], ["Al", -7.15, -15.12, 1.02], ["Al", 1.05, -21.26, -13.19], ["Al", -5.13, -15.14, 3.04], ["Al", -5.07, -13.15, 1.03], ["Al", -3.03, -11.12, 1.02], ["Al", 5.11, -17.25, -13.15], ["Al", -1.07, -11.05, 3.06], ["Al", -1.02, -9.08, 1.01], ["Al", 0.98, -7.06, 1.02], ["Al", 9.1, -13.17, -13.16], ["Al", -9.2, -15.11, -0.97], ["Al", -9.19, -13.15, -3.03], ["Al", 5.1, -23.33, -11.08], ["Al", 5.22, -21.35, -9.21], ["Al", 3.11, -11.21, -17.2], ["Al", -1.04, -13.19, 5.15], ["Al", 0.99, -11.03, 5.16], ["Al", 9.14, -17.22, -9.13], ["Al", 11.15, -19.23, -9.08], ["Al", 3.03, -9.06, 5.09], ["Al", -3.08, -15.22, -19.26], ["Al", -1.03, -15.23, -17.18], ["Al", 3.05, -25.36, -11.13], ["Ca", 4.11, -12.23, -12.13], ["Ca", 6.12, -10.21, -10.12], ["Ca", -4.08, -16.29, -16.17], ["Ca", -1.98, -14.25, -14.06], ["Ca", 4.03, -16.19, -8.16], ["Ca", 6.11, -14.16, -6.18], ["Ca", 8.11, -12.17, -8.13], ["Ca", -1.97, -18.21, -10.19], ["Ca", 0.05, -16.26, -12.15], ["Ca", 2.07, -14.23, -10.13], ["Ca", 4.05, -20.53, -3.86], ["Ca", 6.28, -18.24, -1.97], ["Ca", 3.14, -21.4, -7.08], ["Ca", 8.22, -16.22, -4.07], ["Ca", -1.91, -22.35, -6.0], ["Ca", 7.0, -19.37, -5.07], ["Ca", -0.04, -20.28, -8.16], ["Ca", 2.01, -18.24, -6.16], ["Ca", 0.02, -12.23, -8.08], ["Ca", 2.05, -10.24, -6.08], ["Ca", 4.16, -8.2, -8.13], ["Ca", -6.04, -14.24, -10.12], ["Ca", -4.03, -12.26, -12.08], ["Ca", -2.03, -10.27, -10.11], ["Ca", -0.04, -16.2, -4.1], ["Ca", 1.97, -14.14, -2.07], ["Ca", 3.98, -12.16, -4.1], ["Ca", -6.12, -18.11, -6.23], ["Ca", -4.01, -16.22, -8.13], ["Ca", -1.99, -14.18, -6.11], ["Ca", 4.07, -16.19, 0.06], ["Ca", 6.15, -14.38, 2.0], ["Ca", 3.1, -17.34, -3.01], ["Ca", -3.85, -20.35, -3.96], ["Ca", -1.87, -18.26, -2.03], ["Ca", 7.18, -13.09, -2.99], ["Ca", -0.02, -8.15, -3.98], ["Ca", 2.0, -6.09, -2.06], ["Ca", -8.03, -12.25, -8.11], ["Ca", -5.95, -10.2, -6.02], ["Ca", 1.01, -7.12, -7.13], ["Ca", -4.02, -8.2, -8.09], ["Ca", -2.11, -6.06, -6.03], ["Ca", -0.01, -12.1, -0.08], ["Ca", 1.95, -9.95, 2.03], ["Ca", 3.92, -7.96, -0.08], ["Ca", -6.15, -14.05, -1.98], ["Ca", -4.01, -12.23, -4.06], ["Ca", -2.02, -10.14, -2.01], ["Ca", 0.09, -16.29, 4.15], ["Ca", 2.08, -14.28, 6.21], ["Ca", -3.01, -17.31, 3.0], ["Ca", 4.01, -12.16, 4.23], ["Ca", -6.22, -18.16, 2.08], ["Ca", 1.06, -13.13, 3.05], ["Ca", -4.05, -16.12, -0.02], ["Ca", -2.05, -14.13, 1.99], ["Ca", 5.01, -11.24, 1.12], ["Ca", -5.0, -17.09, -3.07], ["Ca", -3.95, -8.09, 0.06], ["Ca", 6.12, -14.2, -14.16], ["Ca", -7.05, -9.21, -0.94], ["Ca", -0.03, -4.1, 0.05], ["Ca", -10.24, -10.16, -2.01], ["Ca", -8.14, -8.16, -3.97], ["Ca", -5.97, -6.08, -1.96], ["Ca", -9.13, -9.15, -7.06], ["Ca", 4.11, -20.29, -12.17], ["Ca", 6.12, -18.21, -10.17], ["Ca", 8.11, -16.19, -12.15], ["Ca", -2.06, -22.27, -14.18], ["Ca", -8.2, -12.23, 0.07], ["Ca", 2.1, -18.3, -14.07], ["Ca", 8.17, -20.35, -8.19], ["Ca", 10.12, -18.28, -6.13], ["Ca", -0.04, -24.26, -12.23], ["Ca", 2.04, -22.23, -10.25], ["Ca", 0.15, -12.32, -16.22], ["Ca", 2.15, -10.35, -14.15], ["Ca", 0.99, -25.27, -9.03]]}, "run_times": ["relaxations with the learned potential PET-MAD, and not DFT, 4 runs (204 atoms): 24 to 26 s each on 4 vCPUs (Intel Xeon).", "PBEsol relaxation, in VASP, 4 runs (204 atoms): 811 to 3,276 s each on 32 vCPUs (AMD EPYC, Intel Xeon).", "r²SCAN single point with optical matrix elements, in VASP, 6 runs (204 atoms): 2,357 to 4,305 s each on 32 vCPUs (AMD EPYC, Intel Xeon).", "PBEsol single point with optical matrix elements, in VASP, 6 runs (204 atoms): 1,400 to 2,179 s each on 32 vCPUs (AMD EPYC, Intel Xeon).", "LDA single point with optical matrix elements, in VASP, 6 runs (204 atoms): 1,117 to 2,842 s each on 32 vCPUs (AMD EPYC)."]}